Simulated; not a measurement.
{"material": "CoPdO2", "space_group": "R-3m (166)", "method": "Plane-wave PAW DFT in our DFT code, on a perfect, fully ordered crystal, which may really be disordered, or stable only at another pressure or temperature. The main method, r²SCAN, relaxed it at 0 K within its space group, and searched its primitive cell for a lower electronic or magnetic state. Its Fermi surface is in r²SCAN, PBEsol, LAK (the meta-GGA of Lebeda, Aschebrock and Kümmel), HSE06 and r²SCAN with spin–orbit coupling, all from that structure and any moments, with no further search. Spin–orbit coupling is left out unless it's named. The interpolated bands were cut into sheets at a row of energies, for a thermal mean at 295 K, and Chambers's formula was summed over the electrons' semiclassical orbits on them, without magnetic breakdown. Except in any section on phonons, the scattering isn't calculated. Every state is assumed to have either the same mean free path λ or the same relaxation time, whose size then cancels from the weak-field Hall coefficient. The Hall tensors for assumed scattering in r²SCAN, PBEsol, LAK, HSE06 and r²SCAN with spin–orbit coupling, at 295 and 0 K, and any bands' parts of them, come instead from further runs, in which our own code summed the weak-field limit of Chambers's formula over the sheets' triangles, with no orbits. Those sheets were cut at the usual accuracy.", "definitions": "The Hall tensor R is that of E = (R B) × J, and is negative for electrons. Its mean is a third of its trace. The Hall density is 1/|eR|, from that mean, and counts the carriers only for a single round pocket. ρλ is the resistivity times an equal path, and its mean is that of the mean conductivity. The Hall mobility is the size of the mean R over the mean resistivity, so in an anisotropic metal it mixes directions. It's left out where the anisotropy is extreme, or puts it above the mobility for every choice of axes. The ballistic conductance is per area of the named plane. x lies along a, y in the plane of a and b, and z at right angles to both.", "tests": "Our tests, as shares of a Hall tensor's largest component (or of 0.5e-10 m³/C, if that is more), for assumed scattering: in the main method, finer meshes and sheets moved about 4,000 metals' tensors at 0 K by a median 0.3%, about one in 100 by over 10%, and the worst by 56%. Our own sum over the triangles stands in for the orbits where the usual sheets failed, where ρλ differs over tenfold between directions, or where the tensors at 0 and 295 K lie very far apart. In PBEsol, VASP with BoltzTraP2 repeated 131 cells of up to 8 atoms within a median 2.5% for equal paths and 5% for equal times, though a tenth were over about 20% off, and the worst 73%. The finer settings moved the mean transverse magnetoresistance at 100 T nm by a median 0.3% of itself and up to 20%, where it's over 0.001%. HSE06's k-mesh is twice as coarse as the others', and neither it nor the phonons' meshes were tested.", "lab_check": "Our Hall coefficients missed their lab check, which was fixed beforehand for equal paths. In 15 nonmagnetic compounds at room temperature, two of them silicides and none an aluminide, the main method's differed from the measured ones by a median 59%, with one sign wrong, and 5 of 14 elements' signs were wrong too. For equal times the compounds' differed by 57%, with no sign wrong. With the phonons' own scattering they differed by 39%, with no sign wrong, in the 14 that gave a value. Most of the measurements are of films or were read off figures, and three doubtful ones were left out. Other studies of three of our worst misses, which we looked for only afterwards, differ from those used by up to tenfold and lie nearer to ours, so these figures may overstate our errors up to twofold.", "doubts": ["Some of these results are doubtful; see the notes after them."], "with_the_phonons'_scattering": {"method": "The linearised Boltzmann equation was solved at 295 K, at each functional's own 0 K lattice and without spin–orbit coupling, with harmonic phonons and their couplings from density-functional perturbation theory. It leaves out thermal expansion, anharmonicity, defects and all other scattering. The mean free path is ρλ over the resistivity, averaged over three axes.", "doubts": ["Some of these results are doubtful; see the notes after them."], "by_method": {"r²SCAN": {"Hall_coefficient_1e-10_m3_C": {"field along a": -3.66, "field along c": -0.77, "mean": -2.7}, "resistivity_uohm_cm": {"along a": 3.18, "along c": 947.0, "mean": 4.76}, "mean_free_path_nm": 48.3, "cell_lengths_A": [2.825, 2.825, 17.744]}, "PBEsol": {"Hall_coefficient_1e-10_m3_C": {"field along a": 10.5, "field along c": -0.382, "mean": 6.86}, "resistivity_uohm_cm": {"along a": 2.97, "along c": 477.0, "mean": 4.44}, "mean_free_path_nm": 44.8, "cell_lengths_A": [2.814, 2.814, 17.622]}, "RPBE": {"Hall_coefficient_1e-10_m3_C": {"field along a": 7.3, "field along c": -0.369, "mean": 4.74}, "resistivity_uohm_cm": {"along a": 4.77, "along c": 301.0, "mean": 7.1}, "mean_free_path_nm": 28.4, "cell_lengths_A": [2.892, 2.892, 17.989]}}, "the_resistivity's_lab_check": "This method missed its lab check. At room temperature the main method differed from the measured phonon-limited resistivities of 10 compounds by a factor of 1.6 on average (7 too low). Studies of one compound can differ by 70%. It differed from 16 less certain values, most of which include defects' resistance, by a factor of 1.9 on average (15 too low).", "notes_on_the_results": {"doubts": ["In r²SCAN the program puts the Hall tensor's numerical error at over 5%.", "In PBEsol the resistivity hadn't converged with the scattering's mesh.", "With the phonons' scattering, the methods disagree on the mean Hall coefficient's sign."]}}, "Hall_coefficient_at_295_K_for_assumed_scattering_1e-10_m3_C": {"r²SCAN": {"equal_mean_free_paths": {"field along a": -1.53, "field along c": -2.4, "mean": -1.82}, "equal_relaxation_times": {"field along a": 6.99, "field along c": -2.52, "mean": 3.82}}, "PBEsol": {"equal_mean_free_paths": {"field along a": -3.56, "field along c": -2.25, "mean": -3.12}, "equal_relaxation_times": {"field along a": 14.0, "field along c": -1.89, "mean": 8.67}}, "LAK": {"equal_mean_free_paths": {"field along a": -1.32, "field along c": -2.44, "mean": -1.7}, "equal_relaxation_times": {"field along a": 2.31, "field along c": -2.64, "mean": 0.662}}, "HSE06": {"equal_mean_free_paths": {"field along a": -1.37, "field along c": -2.49, "mean": -1.74}, "equal_relaxation_times": {"field along a": -0.116, "field along c": -2.7, "mean": -0.978}}, "r²SCAN with spin–orbit coupling": {"equal_mean_free_paths": {"field along a": -1.52, "field along c": -2.4, "mean": -1.81}, "equal_relaxation_times": {"field along a": 6.74, "field along c": -2.53, "mean": 3.65}}}, "its_mean_for_equal_paths": {"sign": "All 5 methods with a value have it negative, though they share that assumption.", "range_across_methods_1e-10_m3_C": 1.42, "as_percent_of_their_mean_size": 70.0, "equal_times_give_the_opposite_sign_in": ["r²SCAN", "PBEsol", "LAK", "r²SCAN with spin–orbit coupling"]}, "by_band_in_r²SCAN_for_equal_paths": {"about": "The bands near the Fermi level, upwards in energy, but for those with next to no part. Two that a screw axis sticks together on a face of the zone count as one.", "bands": [{"percent_of_the_conductivity": 100.0, "part_of_the_mean_Hall_coefficient_1e-10_m3_C": -1.82}]}, "magnetoresistance": {"about": "The rise of the resistivity in a field, in % and to no finer than 0.001, for equal paths. It depends only on the field times the path. A mean is over fields and currents along x, y and z. These values have no lab check.", "transverse_mean": {"r²SCAN": {"100 T nm": 0.17, "1000 T nm": 13.0}, "PBEsol": {"100 T nm": 0.36, "1000 T nm": 21.0}, "LAK": {"100 T nm": 0.15, "1000 T nm": 12.0}, "HSE06": {"100 T nm": 0.14, "1000 T nm": 12.0}, "r²SCAN with spin–orbit coupling": {"100 T nm": 0.17, "1000 T nm": 13.0}}, "longitudinal_mean": {"r²SCAN": {"100 T nm": 0.012, "1000 T nm": 0.81}, "PBEsol": {"100 T nm": 0.091, "1000 T nm": 6.6}, "LAK": {"100 T nm": 0.003, "1000 T nm": 0.19}, "HSE06": {"100 T nm": 0.002, "1000 T nm": 0.12}, "r²SCAN with spin–orbit coupling": {"100 T nm": 0.012, "1000 T nm": 0.78}}, "in_r²SCAN_at_100_T_nm": {"field along x": {"current along x": 0.0, "current along y": 0.0, "current along z": 0.45}, "field along y": {"current along x": 0.0, "current along y": 0.0, "current along z": 0.45}, "field along z": {"current along x": 0.061, "current along y": 0.061, "current along z": 0.037}}}, "Fermi_surface": {"r²SCAN": {"rho_lambda_1e-16_ohm_m2": {"along a": 15.5, "along c": 4470.0, "mean": 23.3}, "mean_speed_1e5_m_s": 6.77, "ballistic_conductance_1e15_S_m2": {"(0001)": 0.0236, "(10-10)": 0.388, "(11-20)": 0.425, "(10-11)": 0.384}}, "PBEsol": {"rho_lambda_1e-16_ohm_m2": {"along a": 15.2, "along c": 967.0, "mean": 22.7}, "mean_speed_1e5_m_s": 5.6, "ballistic_conductance_1e15_S_m2": {"(0001)": 0.0373, "(10-10)": 0.401, "(11-20)": 0.434, "(10-11)": 0.397}}, "LAK": {"rho_lambda_1e-16_ohm_m2": {"along a": 15.7, "along c": 3190.0, "mean": 23.5}, "mean_speed_1e5_m_s": 6.92, "ballistic_conductance_1e15_S_m2": {"(0001)": 0.0283, "(10-10)": 0.384, "(11-20)": 0.42, "(10-11)": 0.38}}, "HSE06": {"rho_lambda_1e-16_ohm_m2": {"along a": 15.8, "along c": 2370.0, "mean": 23.7}, "mean_speed_1e5_m_s": 10.4, "ballistic_conductance_1e15_S_m2": {"(0001)": 0.0328, "(10-10)": 0.384, "(11-20)": 0.414, "(10-11)": 0.381}}, "r²SCAN with spin–orbit coupling": {"rho_lambda_1e-16_ohm_m2": {"along a": 15.5, "along c": 4520.0, "mean": 23.3}, "mean_speed_1e5_m_s": 6.75, "ballistic_conductance_1e15_S_m2": {"(0001)": 0.0235, "(10-10)": 0.387, "(11-20)": 0.425, "(10-11)": 0.384}}}, "at_0_K": {"Hall_coefficient_1e-10_m3_C": {"r²SCAN": {"equal_mean_free_paths": {"field along a": -1.5, "field along c": -2.4, "mean": -1.8}, "equal_relaxation_times": {"field along a": 6.73, "field along c": -2.52, "mean": 3.65}}}, "largest_change_of_a_component_with_finer_meshes_and_sheets_in_r²SCAN": {"equal_mean_free_paths": {"1e-10_m3_C": 0.011, "percent_of_the_largest_component": 0.4}, "equal_relaxation_times": {"1e-10_m3_C": 0.097, "percent_of_the_largest_component": 1.4}}}, "copper_calculated_likewise": {"Hall_coefficient_at_295_K_1e-10_m3_C": {"with_the_phonons'_scattering": {"r²SCAN": -0.399, "PBEsol": -0.389, "RPBE": -0.477}, "equal_mean_free_paths": {"r²SCAN": -0.357, "PBEsol": -0.358, "LAK": -0.35, "HSE06": -0.375}, "equal_relaxation_times": {"r²SCAN": -0.452, "PBEsol": -0.453, "LAK": -0.444, "HSE06": -0.472}}, "transverse_magnetoresistance_at_100_T_nm_percent": {"r²SCAN": 0.027, "PBEsol": 0.027, "LAK": 0.027, "HSE06": 0.028}}, "structure_in_r²SCAN": {"conventional_cell": {"lengths_A": [2.8255, 2.8255, 17.7442], "angles_deg": [90.0, 90.0, 120.0]}, "primitive_vectors_A": [[1.4127, 0.8156, 5.9147], [-1.4127, 0.8156, 5.9147], [0.0, -1.6313, 5.9147]], "fractional_sites": [["Co", 0.0, 0.0, 0.0], ["Pd", 0.5, 0.5, 0.5], ["O", 0.3874, 0.3874, 0.3874], ["O", 0.6126, 0.6126, 0.6126]]}, "notes_on_the_results": {"doubts": ["The mean Hall coefficient's sign depends on the scattering: r²SCAN's for equal paths is the opposite of that for equal times and the phonons' own scattering in PBEsol and RPBE, and so may be wrong.", "In r²SCAN its ρλ differs 290-fold between directions, so a polycrystal's Hall coefficient can lie far from this mean.", "In r²SCAN, PBEsol, LAK, HSE06 and r²SCAN with spin–orbit coupling it conducts so poorly in some direction that the Hall components with the current or the Hall voltage along it, and so their mean, may be numerically unsure."]}, "run_times": ["r²SCAN relaxation of the crystal, with a search for lower electronic states, in our DFT code (4 atoms): 161 s on 16 vCPUs (AMD EPYC).", "r²SCAN Fermi sheets at 295 K, with their orbits in a magnetic field, in our DFT code (4 atoms): 26 s on 16 vCPUs (Intel Xeon).", "r²SCAN Fermi sheets at 0 K, with their orbits in a magnetic field, in our DFT code, 2 runs (4 atoms): 49 to 160 s each on 16 vCPUs (Intel Xeon).", "PBEsol Fermi sheets at 295 K, with their orbits in a magnetic field, in our DFT code (4 atoms): 25 s on 16 vCPUs (AMD EPYC).", "LAK Fermi sheets at 295 K, with their orbits in a magnetic field, in our DFT code (4 atoms): 28 s on 16 vCPUs (Intel Xeon).", "HSE06 Fermi sheets at 295 K, with their orbits in a magnetic field, in our DFT code (4 atoms): 68 s on 16 vCPUs (AMD EPYC).", "r²SCAN with spin–orbit coupling Fermi sheets at 295 K, with their orbits in a magnetic field, in our DFT code (4 atoms): 59 s on 16 vCPUs (AMD EPYC).", "r²SCAN phonons and their Hall coefficient, in our DFT code (4 atoms): 2,286 s on 32 vCPUs (AMD EPYC).", "PBEsol relaxation of the crystal, with a search for lower electronic states, in our DFT code (4 atoms): 109 s on 32 vCPUs (Intel Xeon).", "PBEsol phonons and their Hall coefficient, in our DFT code (4 atoms): 1,225 s on 32 vCPUs (Intel Xeon).", "RPBE relaxation of the crystal, with a search for lower electronic states, in our DFT code (4 atoms): 361 s on 32 vCPUs (Intel Xeon).", "RPBE phonons and their Hall coefficient, in our DFT code (4 atoms): 937 s on 32 vCPUs (AMD EPYC).", "r²SCAN Fermi sheets at 295 K, for the sum over their triangles, in our DFT code (4 atoms): 54 s on 16 vCPUs (Intel Xeon).", "PBEsol Fermi sheets at 295 K, for the sum over their triangles, in our DFT code (4 atoms): 29 s on 16 vCPUs (AMD EPYC).", "LAK Fermi sheets at 295 K, for the sum over their triangles, in our DFT code (4 atoms): 109 s on 16 vCPUs (Intel Xeon).", "HSE06 Fermi sheets at 295 K, for the sum over their triangles, in our DFT code (4 atoms): 177 s on 16 vCPUs (AMD EPYC).", "r²SCAN with spin–orbit coupling Fermi sheets at 295 K, for the sum over their triangles, in our DFT code (4 atoms): 237 s on 16 vCPUs (Intel Xeon).", "r²SCAN Fermi sheets at 0 K, for the sum over their triangles, in our DFT code (4 atoms): 92 s on 16 vCPUs (Intel Xeon)."]}